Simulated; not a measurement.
{"formula": "LiAlGe", "space_group": "F-43m", "property": "point defect", "of": {"defect": "Al vacancy"}, "method": {"name": "r²SCAN supercell at one k-point, searched from several starting structures in PBEsol, corrected for its size, and set against HSE06's band edges", "program": "VASP 6.6.1, with our DFT code for the band edges and the permittivity, and pydefect 0.10.1 for the correction"}, "caution": "Some of these results are doubtful; see the notes after them.", "structure": {"cell": {"a": 5.968}, "sites": [["Li", "4a", 0, 0, 0], ["Al", "4b", 0.5, 0.5, 0.5], ["Ge", "4c", 0.25, 0.25, 0.25]], "relaxed_in": "r²SCAN", "starting_structure": "a measured one from the Crystallography Open Database"}, "values": {"host_band_gap_eV": 0.42, "stable_charges": [0, -1, -2], "further_charges_may_be_stable": true, "transition_levels": [{"charges": "0/-1", "above_valence_band_eV": null, "below_conduction_band_eV": null}, {"charges": "-1/-2", "above_valence_band_eV": 0.21, "below_conduction_band_eV": 0.21}], "formation_energy_with_fermi_level_at_valence_band_top_eV": {"+1": 2.68, "0": null, "-1": 2.43, "-2": 2.64, "-3": 3.06}, "formation_energy_with_fermi_level_in_mid_gap_eV": 2.22, "growth_for_these_energies": {"favours_the_defect": "most", "chemical_potentials_from_elements_at_0_K_eV": {"Al": -0.47}, "in_equilibrium_with": ["solid LiGe from the Materials Project"]}, "opposite_growth": {"chemical_potentials_from_elements_at_0_K_eV": {"Al": 0.0}, "in_equilibrium_with": ["elemental Al"], "adds_to_formation_energy_eV": 0.47}, "unpaired_electrons": {"-1": 2, "-2": 1}, "capture_of_a_carrier": {"charge_before": -2, "captures": "hole", "zero_phonon_line_eV": 0.21, "relaxation_energy_eV": 0.09, "mean_phonon_energy_meV": null, "huang_rhys_factor": null, "classical_barrier_to_nonradiative_capture_eV": null, "emission_peak_if_radiative_eV": null, "emission_width_at_300_K_eV": null}}, "ground_state": {"method": "r²SCAN", "program": "our DFT code", "energy_above_hull_meV_per_atom": 0, "magnetic_order": "none"}, "notes_on_the_results": {"notes": ["Charges from +3 to −3 were calculated, in a supercell of 48 atoms whose images lie 10.3 Å apart. There, at one mean-value k-point, away from Γ, VASP relaxed 30 defect structures with PBEsol, and then, with r²SCAN, the best at each charge that the defect held. A relaxation stops, often at its first step in the second functional, once it is predicted to gain under 4 meV more in the first or 8 meV in the second, and that gain is counted. One that runs out of steps may have up to 50 meV left. The size correction (after Kumagai and Oba) uses a static permittivity of 16.9.", "Aligned by the mean electrostatic potential, HSE06's valence-band top lies 0.14 eV below r²SCAN's, and its conduction-band bottom level with r²SCAN's, whose gap is 0.28 eV with the supercell's settings. Unless it is said below, a deep level stays put while those edges move, so its depth changes by that edge's shift.", "The level (0/−1) isn't given: a further hole may well be held like the one before it, but this method can't show how deeply. It isn't known whether the defect can turn positive.", "At a charge of −2, with one unpaired electron and 48% of the atoms' spin on two Ge, its 4 nearest Ge (at first 2.58 Å away) move about 0.15 Å outwards, and its 6 nearest Li (at first 2.98 Å away) move by 0.2 to 0.4 Å inwards. At a charge of −1, with two unpaired electrons and 52% of the atoms' spin on four Ge, its 4 nearest Ge (at first 2.58 Å away) move about 0.15 Å outwards, and its 6 nearest Li (at first 2.98 Å away) move about 0.25 Å inwards.", "At a charge of +1 it or the atoms near it can rearrange, but the best such structure that was found misses being stable by 0.27 eV where it comes nearest: one Ge atom nearby moves 2.5 Å, into the empty site, and then has 3 Ge at 2.59 to 2.62 Å and 6 Li at 2.65 to 3.03 Å.", "At a charge of −2 the defect can capture a hole from the valence-band top, which frees 0.21 eV. The atoms then move, by 0.9 amu^½ Å in mass-weighted distance, and give 0.09 eV to phonons, so the emission peaks at 0.12 eV. Of that relaxation, 0.03 eV is the correction for the cell's size, mostly for the ions' polarisation beyond it. The motion and its forces are only those within the cell. They relax too little within the cell for the phonons' energy to be told from noise, but by a classical estimate the band is 0.16 eV wide at half its height at 300 K. As it came, that energy is 35 meV, for a Huang–Rhys factor of 2.7, which is only for information. The two states' parabolas cross 0.04 eV up, which is the classical barrier to capture without light. Any error in HSE06's gap passes into these energies. With so little relaxation the barrier can't be told from noise either. By these energies so much of what the capture frees goes to phonons that it would hardly give light, so its peak and width are only for information. In our tests in GaN, this method's emission peaks were 0.15 to 0.9 eV too low.", "At a charge of −1 or above, the vacancy's holes can bond the anions around it in many ways. So further starting structures brought those anions together, or moved one towards the empty site. The most promising new structures, if any, were also relaxed in r²SCAN, and count where it finds them clearly lower. A still lower one isn't ruled out. That near the conduction-band bottom, and at so high a charge, (−1/−2) may not lie in the gap at all, given the error of the correction for the cell's size.", "These further numbers aren't settled. By r²SCAN's own states, at +3, +2, +1, 0, −1, −2 and −3, (0/−1) lies 0.48 eV inside the valence band. A carrier in a wide orbital is counted from its band edge there, and moves with it from r²SCAN to HSE06. The energy of so spread a hole depends on the cell. At its one k-point, the perfect crystal's highest filled level lies 0.82 eV below the valence-band top.", "With the Fermi level at the conduction-band bottom, Li on Al's site and a distant vacancy of Li together cost 1.4 eV less, so there this vacancy may turn into such a pair. The closed shell at a charge of −3 didn't come out stable, but may be, since in r²SCAN the size correction and the valence-band top's move to HSE06's come to over two thirds of its level's height.", "These numbers aren't settled, and are only for information. With the Fermi level at the valence-band top, the formation energy came out at 2.41 eV or less at a charge of 0. A bound isn't a run's energy, but that of the next charge with a weakly bound carrier added.", "With the Fermi level at the valence-band top, the formation energy is 4.23 eV at a charge of +3 and 3.12 eV at +2. By these runs those charges are never stable, and in a larger cell the defect may not keep them.", "The size correction reaches 1.9 eV, so the energy at a charge of −3 is less sure. Each charge's spin was chosen at a k-point that splits degenerate levels, and in PBEsol unless another came close there, so a higher one may be the true one. Only the nearest neighbours are listed, so longer bonds may be left out.", "The remaining notes are on the crystal's structure and ground state.", "Learned potentials relaxed some other structures of this formula and put them higher, and DFT didn't calculate them, so one may still be lower.", "In r²SCAN, a gap as narrow as this crystal's is often half the real one, or less."], "on_the_method": {"known_error": "This sort of defect wasn't checked systematically, but donors' levels deeper than 0.1 eV were 0.4 eV from measured ones on average, and anion vacancies' 0.6 eV; formation energies were 0.5 eV off for Schottky and Frenkel pairs, nearly all in halides, and a like calculation of neutral oxygen vacancies was 0.8 eV off."}}, "run_times": {"this_property": ["Our DFT code, r²SCAN single point (3 atoms, 6×6×6 k-mesh): 4 s on 4 vCPUs (AMD EPYC).", "Our DFT code, HSE06 single point with band energies (3 atoms, 7×7×7 k-mesh, bands at 2 k-points): 19 s on 16 vCPUs (AMD EPYC).", "Our DFT code, r²SCAN single point with band energies (3 atoms, 7×7×7 k-mesh, bands at 4 k-points): 5 s on 4 vCPUs (AMD EPYC).", "Our DFT code, r²SCAN DFPT Γ-point phonons, permittivity and Born charges with their ground state (3 atoms, 7×7×7 k-mesh, 10×10×10 k-mesh for the density and further k-points of its own for the field's response): 20 s on 4 vCPUs (AMD EPYC).", "pydefect, finite-size charge corrections, 36 runs: 2 to 3 s each on 4 vCPUs (AMD EPYC), summing to 75 s.", "Its runs, timed or not, include those on the perfect crystal, and any on an element, but not those behind its hull of competing phases."]}}